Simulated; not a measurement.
{"formula": "La2SnS5", "space_group": "Pbam", "property": "band gap under pressure", "method": {"name": "r²SCAN, from cells of slightly less and more volume with the shape and atoms relaxed, at 0 K", "program": "dft", "known_error": "In our tests of r²SCAN on nine mostly stiff crystals without moments, the gap's dE/d ln V was on average 1.0 eV from the measured one and its dE/dP 7 meV per GPa, though a soft crystal's error per GPa can be many times that."}, "notes": ["The remaining notes are on the crystal's structure and ground state.", "The ground state's two gaps alone don't show whether spin–orbit coupling has inverted the bands."], "caution": "Some of these results are doubtful; see the notes after them.", "structure": {"cell": {"a": 7.979, "b": 11.352, "c": 4.024}, "sites": [["La", "4g", 0.0741, 0.3312, 0], ["Sn", "2b", 0, 0, 0.5], ["S", "2d", 0, 0.5, 0.5], ["S", "4g", 0.1866, 0.0697, 0], ["S", "4h", 0.1432, 0.7987, 0.5]], "relaxed_in": "r²SCAN", "starting_structure": "a calculated one from the Materials Project"}, "values": {"gap_slope_with_pressure_meV_per_GPa": -4.5, "gap_slope_with_log_volume_eV": 0.34, "least_direct_gap_slope_with_log_volume_eV": -0.01, "hydrostatic_bulk_modulus_GPa": 76.8}, "ground_state": {"method": "r²SCAN", "program": "dft", "energy_above_hull_meV_per_atom": 0, "band_gap_eV": 0.2, "band_gap_with_spin_orbit_eV": 0.21, "magnetic_order": "none"}, "notes_on_the_results": {"notes": ["With 1% less and more volume (steps of 0.01 in ln V), and the shape and atoms relaxed, the pressure changes by +0.79 and −0.75 GPa, which is a bulk modulus of 76.8 GPa. Each 1% of volume changes a by 0.50%, b by 0.33% and c by 0.17%.", "The r²SCAN gap changes by −3 meV when squeezed and by +3 meV when stretched, so dE/d ln V is 0.34 eV and dE/dP is −4.5 meV per GPa.", "The least direct gap changes by 0 meV when squeezed and by 0 meV when stretched, so its dE/d ln V is −0.01 eV and its dE/dP is 0.1 meV per GPa.", "A slope of under 1 eV in the volume is within the method's error, so even its sign is unsure.", "Spin–orbit coupling may invert the bands, and these values, which leave it out, could then be far off.", "The remaining notes are on the crystal's structure and ground state.", "In r²SCAN, a gap as narrow as this crystal's is often half the real one, or less."]}, "run_times": {"this_property": ["r²SCAN relaxation in a fixed cell, 6 runs (16 atoms, 120 k-points): from 12 s (1 step) to 32 s (5 steps) on 16 vCPUs (AMD EPYC), summing to 2.0 min.", "r²SCAN single point with band energies, 3 runs (16 atoms, 60 k-points, bands at 97 k-points): 10 to 11 s each on 16 vCPUs (AMD EPYC), summing to 31 s.", "Together these used 41 vCPU-minutes."]}}